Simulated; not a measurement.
{"material": "an amorphous solid of 20.3% PbO, 5.2% Bi₂O₃, 4.9% Al₂O₃, 69.6% SiO₂ by moles", "nominal_atomic_percent": {"Al": 3.27, "Bi": 3.44, "O": 63.29, "Pb": 6.77, "Si": 23.22}, "how_its_cells_were_made": "The learned potential PET-MAD-S 1.6 cooled 6 melts of about 99 atoms (starting temperature 4000 to 4200 K) at 88 to 93 K/ps, with its pressure corrected to DFT's, to 45% of their starting temperature, and then to 300 K in a few ps. VASP, in r²SCAN+rVV10 without spin, then relaxed each glass's atoms and volume at 0 K. Springs kept the hot anions from pairing. So fast a quench leaves more disorder than a real glass has, and the composition may really crystallise or unmix.", "cell": "Number 2 of 6. One cell's values scatter about the glass's.", "atoms_in_the_cell": {"Al": 4, "Bi": 4, "O": 64, "Pb": 6, "Si": 23}, "structure": {"method": "A learned potential's quench, last relaxed in r²SCAN+rVV10 by our DFT code.", "cubic_cell_side_angstrom": 11.405, "positions_angstrom": {"Al": [[5.33, 1.78, 0.21], [1.14, 2.36, 5.22], [8.58, 2.94, 7.37], [7.65, 0.4, 5.71]], "Bi": [[2.31, 3.57, 1.83], [6.25, 5.68, 0.21], [2.69, 2.41, 9.76], [2.31, 7.8, 1.6]], "O": [[8.24, 7.46, 3.29], [3.65, 9.47, 1.89], [10.49, 0.58, 3.35], [0.54, 7.86, 7.95], [5.51, 2.23, 7.74], [0.54, 2.82, 9.09], [7.27, 3.65, 6.34], [10.91, 10.73, 1.14], [9.78, 9.44, 3.06], [7.31, 4.39, 2.42], [3.22, 10.21, 4.47], [0.86, 9.49, 10.76], [8.43, 10.28, 5.48], [9.36, 2.5, 2.2], [0.89, 10.09, 3.38], [1.38, 3.26, 6.69], [5.78, 7.08, 1.88], [9.61, 8.94, 11.06], [5.0, 2.43, 3.64], [8.41, 1.23, 7.07], [5.57, 6.71, 9.88], [4.64, 3.84, 5.86], [3.45, 5.16, 9.4], [5.64, 4.84, 8.06], [4.08, 0.12, 8.24], [10.38, 11.19, 10.02], [3.33, 9.92, 10.08], [8.31, 1.46, 10.53], [5.23, 11.25, 3.14], [4.16, 6.9, 7.52], [3.4, 6.96, 3.22], [7.25, 1.17, 4.2], [10.37, 9.84, 7.26], [6.35, 1.57, 1.61], [1.31, 6.6, 10.13], [2.58, 3.01, 4.36], [1.35, 10.36, 8.33], [10.18, 3.46, 7.11], [5.32, 8.75, 3.77], [11.18, 2.91, 4.28], [3.96, 1.32, 5.86], [5.48, 6.19, 4.5], [3.32, 6.29, 0.4], [1.7, 0.62, 10.39], [5.84, 9.71, 9.08], [1.09, 5.51, 2.04], [9.84, 4.93, 2.21], [8.06, 8.57, 7.47], [9.76, 8.05, 5.43], [1.22, 9.43, 5.91], [10.66, 6.9, 0.76], [6.1, 11.32, 6.51], [1.85, 4.12, 11.1], [8.49, 3.92, 0.11], [0.39, 5.29, 8.07], [1.31, 0.62, 5.2], [0.59, 2.3, 1.85], [10.14, 6.76, 9.62], [3.65, 2.35, 0.37], [6.14, 3.1, 10.73], [8.1, 3.53, 8.94], [5.22, 0.37, 10.61], [10.9, 7.05, 3.36], [8.05, 6.97, 0.1]], "Pb": [[10.71, 1.88, 10.89], [5.9, 8.84, 7.02], [8.22, 11.13, 9.0], [7.65, 5.37, 4.43], [7.34, 8.82, 1.74], [3.28, 5.91, 5.69]], "Si": [[10.77, 2.14, 2.95], [9.1, 9.18, 6.43], [9.57, 7.3, 11.04], [0.21, 6.63, 8.92], [4.29, 9.96, 3.28], [5.02, 7.19, 3.32], [4.71, 5.99, 8.72], [4.69, 10.69, 9.57], [5.83, 3.65, 7.03], [9.67, 8.0, 3.82], [2.46, 5.58, 10.63], [1.83, 10.49, 9.87], [4.04, 2.62, 4.9], [10.99, 6.03, 2.09], [0.51, 9.38, 7.37], [4.93, 0.85, 7.08], [7.72, 2.95, 10.37], [0.22, 3.69, 7.74], [8.68, 3.9, 1.74], [1.65, 10.53, 4.78], [10.77, 10.07, 11.08], [6.05, 1.25, 3.14], [10.89, 10.58, 2.75]]}}, "density": {"method": "The volume that VASP's r²SCAN+rVV10 gave after the learned potential's quench.", "known_error": "It was 4% from the measured density (root mean square) in 45 oxide glasses and dense films.", "g_per_cm3": 4.32}, "thermal_conductivity": {"method": "Calculated by the harmonic theory of Allen and Feldman, in r²SCAN+rVV10 without spin, by our plane-wave PAW DFT code. That relaxed the cell's atoms again at its volume, to 0.003 eV/Å, and found its force constants by perturbation theory, at 500 eV and Γ. They were interpolated to 4×4×4 wavevectors, with the long-ranged forces of the Born charges. A mode's diffusivity sums its couplings to the others by the heat flux, and we gave that sum's delta function a Gaussian's standard deviation of 1.3 meV, which is four spacings of the lower half of the modes. The modes have Bose–Einstein statistics, and the structure is frozen at every temperature. Anharmonicity, the long free paths of sound waves, any electrons' heat and a film's interfaces are left out.", "known_error": "It usually reads low, and it failed its check on films. For about 55 bulk oxide glasses at room temperature, it gave a median 0.8 of the measured value, and 0.65 to 1.1 for eight in ten. About a quarter of those were measured as diffusivities, which we multiplied by our own heat capacities. For 19 oxide and nitride films the median was 0.8 too, but that range was 0.5 to 1.6, and it predicted the changes between one laboratory's films no better than assuming none. In–Zn and In–Ga–Zn oxides read 0.45 to 0.75, and no oxide of Hf or Zr could be checked. Other temperatures are nearly unchecked, and the cold values can be much lower still, as Si₃N₄'s was at 100 K.", "at_300_k_w_per_m_k": 0.635, "along_x_y_and_z_at_300_k_w_per_m_k": [0.602, 0.592, 0.71], "by_temperature_w_per_m_k": {"100 K": 0.331, "150 K": 0.448, "200 K": 0.53, "250 K": 0.59, "300 K": 0.635, "400 K": 0.696, "500 K": 0.734, "600 K": 0.759}}, "dielectric_response": {"method": "Perturbation theory in r²SCAN+rVV10 by our DFT code, on a shifted 2×2×2 mesh, with the ions' part from the harmonic modes at Γ. One soft mode can dominate that part in a cell.", "known_error": "These weren't themselves checked against measurements. In 356 oxide cells both constants were a median 2% above those of a method in VASP, whose static constant erred by about 25% against measured oxides. That one was 1.6 to 1.8 times too high for five of nine films with much La or Zr, and only 0.4 to 0.6 of the four highest measured constants, those of Nb₂O₅, SrTa₂O₆, LaLuO₃ and a bismuth borate.", "electronic_dielectric_constant": 2.91, "static_dielectric_constant": 7.85, "mean_born_charges_e": {"Al": 2.78, "Bi": 3.66, "O": -1.84, "Pb": 2.74, "Si": 3.28}}, "run_times": ["r²SCAN+rVV10 relaxation, perturbation theory with a field and Allen–Feldman sums in our DFT code (101 atoms): 549 s on 16 vCPUs (AMD EPYC)."]}